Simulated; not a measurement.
{"formula": "C6H17Cl3GeO2P2", "space_group": "P-1", "property": "Bader charges", "method": {"name": "r²SCAN+rVV10, with Bader's analysis of the density", "program": "our DFT code", "known_error": "In our tests on over 100 crystals, our DFT code's and VASP's mean charges of an element differed by 0.01 e in the median, and by about 0.3 e at most, in perchlorates, where our DFT code's match a calculation with all the electrons."}, "notes": ["Sites are numbered by element in the order of the structure's list, and are given only where an element's atoms differ by 0.05 e or more.", "A Bader charge is not an oxidation state: in a salt it's usually smaller, and in an alloy it also counts how the atoms share the space.", "Our own script averages the atoms' charges, and gives any maximum of the density on a bond between two like atoms of a non-metal or metalloid to those atoms.", "The remaining notes are on the crystal's structure and ground state.", "In a crystal of molecules, the gap in r²SCAN+rVV10 was typically 35 to 45% narrower than by G₀W₀ in our tests."], "structure": {"cell": {"a": 8.88, "b": 9.217, "c": 11.095, "alpha": 66.74, "beta": 89.23, "gamma": 60.64}, "sites": [["Ge", "2i", 0.1757, 0.4198, 0.0901], ["H", "2i", -0.0242, 0.9535, 0.6633], ["H", "2i", 0.0167, 0.122, 0.5455], ["H", "2i", 0.065, 0.8346, 0.9483], ["H", "2i", 0.0768, 0.4198, 0.6204], ["H", "2i", 0.168, 0.6702, 0.3308], ["H", "2i", 0.1642, 0.2878, 0.5289], ["H", "2i", 0.1828, 0.9107, 1.0105], ["H", "2i", 0.1969, 0.8897, 0.6471], ["H", "2i", 0.2809, 0.1459, 0.8353], ["H", "2i", 0.2901, 0.7571, 0.9367], ["H", "2i", 0.3136, 0.4733, 0.7539], ["H", "2i", 0.3796, 0.006, 0.7516], ["H", "2i", 0.3613, 0.7661, 0.4655], ["H", "2i", 0.4, 0.9395, 0.3538], ["H", "2i", 0.4923, 0.2377, 0.8155], ["H", "2i", 0.4961, 0.1836, 0.4704], ["H", "2i", 0.4777, 0.5789, 0.2892], ["C", "2i", 0.068, 1.0019, 0.644], ["C", "2i", 0.164, 0.8739, 0.9323], ["C", "2i", 0.1956, 0.3028, 0.6168], ["C", "2i", 0.2574, 0.1266, 0.7477], ["C", "2i", 0.4281, 0.3757, 0.7303], ["C", "2i", 0.4593, 0.8063, 0.4436], ["P", "2i", 0.0928, 0.0653, 0.7715], ["P", "2i", 0.3558, 0.3721, 0.5825], ["O", "2i", 0.0866, 0.7689, 0.2341], ["O", "2i", 0.2734, 0.562, 0.4632], ["Cl", "2i", 0.0802, 0.3259, 0.2859], ["Cl", "2i", 0.2833, 0.1454, 0.0716], ["Cl", "2i", 0.4436, 0.3506, 0.1939]], "relaxed_in": "r²SCAN+rVV10", "starting_structure": "a measured one from the Crystallography Open Database"}, "values": {"mean_charges_e": {"Ge": 1.1, "H": 0.12, "C": -0.77, "P": 3.19, "O": -1.5, "Cl": -0.65}, "charges_of_unlike_sites_e": {"H1": 0.1, "H2": 0.09, "H3": 0.09, "H4": 0.08, "H5": 0.69, "H6": 0.07, "H7": 0.1, "H8": 0.08, "H9": 0.1, "H10": 0.11, "H11": 0.07, "H12": 0.1, "H13": 0.09, "H14": 0.08, "H15": 0.08, "H16": 0.08, "H17": 0.1, "C1": -0.8, "C2": -0.81, "C3": -0.69, "C4": -0.73, "C5": -0.78, "C6": -0.79}, "mean_basin_volumes_Å3": {"Ge": 21.3, "H": 6.0, "C": 12.3, "P": 5.0, "O": 18.6, "Cl": 34.1}}, "ground_state": {"method": "r²SCAN+rVV10", "program": "our DFT code", "energy_above_hull_meV_per_atom": 10, "magnetic_order": "none"}, "notes_on_the_results": {"notes": ["The basins leave out 2% of the cell, where the density is under 0.001 electrons per bohr³."]}, "run_times": {"this_property": ["Our DFT code, r²SCAN+rVV10 single point with Bader charges (62 atoms, 60 k-points): 33 s on 16 vCPUs (AMD EPYC)."]}}